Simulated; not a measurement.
{"material": "amorphous Fe₆₁Co₁₆B₁₂Si₁₁", "nominal_atomic_percent": {"B": 12.0, "Co": 16.0, "Fe": 61.0, "Si": 11.0}, "how_its_cells_were_made": "The learned potential PET-OMat-S 1.0 cooled 4 melts of about 100 atoms (starting temperature 2700 to 2800 K) at 73 to 78 K/ps, with its pressure corrected to DFT's, to 45% of their starting temperature, and then to 300 K in a few ps. VASP, in r²SCAN at one k-point, with collinear spin from a ferromagnetic start, then relaxed each glass's atoms and volume at 0 K. So fast a quench leaves more disorder than a real glass has, and the composition may really crystallise or unmix.", "cell": "Number 2 of 4. One cell's values scatter about the glass's.", "atoms_in_the_cell": {"B": 12, "Co": 16, "Fe": 61, "Si": 11}, "structure": {"method": "A learned potential's quench, relaxed in r²SCAN by VASP.", "cubic_cell_side_angstrom": 10.302, "positions_angstrom": {"B": [[5.82, 2.44, 3.24], [5.1, 1.9, 6.07], [0.01, 3.26, 8.22], [2.3, 1.94, 5.18], [6.77, 4.75, 1.29], [0.17, 9.61, 9.02], [9.75, 0.72, 6.24], [8.22, 4.13, 5.56], [5.73, 8.36, 7.48], [3.23, 5.55, 9.37], [7.63, 8.19, 1.61], [0.59, 6.02, 0.83]], "Co": [[5.51, 7.87, 1.39], [3.03, 1.07, 0.8], [6.16, 9.12, 9.31], [9.13, 9.43, 2.13], [2.53, 5.04, 0.94], [9.92, 8.62, 6.18], [0.76, 6.34, 4.47], [5.25, 1.26, 10.02], [4.11, 2.51, 4.37], [6.59, 2.92, 5.19], [1.43, 2.02, 9.13], [7.49, 3.76, 3.03], [10.16, 4.3, 6.14], [6.91, 5.51, 4.81], [0.34, 0.65, 0.49], [9.25, 5.1, 8.42]], "Fe": [[9.18, 5.0, 3.9], [9.52, 0.94, 8.3], [8.83, 4.92, 0.96], [5.45, 6.55, 6.44], [1.56, 9.46, 2.03], [8.59, 9.21, 10.04], [8.71, 6.3, 6.26], [4.2, 2.97, 1.77], [2.09, 8.48, 5.76], [2.8, 4.54, 3.34], [3.32, 2.6, 6.97], [3.47, 0.39, 5.84], [5.73, 0.5, 4.66], [6.63, 2.65, 1.08], [1.64, 2.68, 1.57], [1.2, 6.19, 9.25], [7.59, 0.87, 6.36], [8.93, 2.82, 9.8], [9.1, 2.31, 4.8], [6.97, 4.44, 9.48], [7.56, 1.23, 3.11], [9.49, 7.54, 8.47], [2.65, 0.99, 3.24], [7.02, 8.53, 5.74], [3.16, 6.54, 7.39], [0.94, 0.36, 4.91], [0.81, 2.26, 6.59], [8.49, 7.54, 4.13], [1.71, 7.06, 2.42], [9.57, 7.07, 2.09], [7.35, 6.73, 0.14], [9.46, 2.95, 2.03], [7.19, 6.29, 2.51], [5.3, 4.56, 3.2], [4.95, 0.68, 2.37], [3.47, 3.29, 9.71], [6.89, 4.72, 7.06], [8.4, 2.91, 7.34], [6.7, 10.04, 1.08], [4.61, 4.39, 5.74], [1.42, 0.13, 7.38], [8.79, 10.05, 4.53], [3.26, 6.52, 4.73], [0.6, 4.07, 10.18], [3.77, 8.86, 3.14], [1.44, 8.21, 8.18], [0.62, 4.81, 2.4], [6.69, 9.09, 3.32], [7.17, 6.91, 8.11], [4.94, 5.25, 0.52], [2.95, 7.48, 0.19], [2.13, 9.74, 9.8], [3.72, 8.92, 7.97], [5.51, 0.18, 7.34], [4.97, 7.08, 9.17], [1.92, 4.32, 7.99], [1.0, 2.98, 4.0], [5.66, 2.61, 7.93], [4.77, 4.78, 8.22], [0.82, 6.36, 6.8], [4.54, 8.62, 5.63]], "Si": [[0.39, 8.55, 3.86], [8.51, 1.08, 0.95], [5.53, 7.17, 4.02], [7.27, 1.09, 9.02], [4.32, 9.48, 0.34], [3.5, 0.96, 8.61], [7.92, 9.25, 7.76], [0.49, 8.15, 0.27], [0.03, 0.99, 2.88], [2.13, 4.43, 5.61], [3.91, 6.43, 2.31]]}}, "density": {"method": "The volume that VASP's r²SCAN gave after the learned potential's quench.", "known_error": "Against 31 measured amorphous metals it was 3% high on average, and its root-mean-square error in a change was 9%.", "g_per_cm3": 7.27}}